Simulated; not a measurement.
{"formula": "YNi8In3", "space_group": "R3m", "property": "relaxed structure and formation energy", "method": {"name": "r²SCAN", "program": "dft", "known_error": "On alloys and other crystals with few anions or none in our tests, it missed measured formation enthalpies by 0.05 eV per atom and volumes by 1.5% on average. Its competing phases and elements may have used any of our builds. Put on one zero, their energies agreed within 0.13 meV per atom in nine of ten, but about one magnetic run in fifty ended in another state."}, "notes": ["A learned potential took the relaxation's first steps, and DFT finished it. No distortion of lower symmetry was looked for, except any that an order of spins or orbitals brings, so the crystal may be unstable against one.", "The hull is built from a list of measured and predicted phases of these elements, in the same method. Most of those were relaxed by a learned potential and then loosely by DFT, which in a few left the potential's cell as it was.", "In our tests the cohesive energies of 22 transition metals missed by 0.4 eV per atom on average, and a compound carries its elements' errors in proportion.", "The states at the Fermi level are averaged over about 0.1 eV.", "A label such as Ni1 counts that element's sites, in the structure's order.", "The formation energy is relative to hcp Y (ferromagnetic in r²SCAN, unlike the real metal; the moments lower that metal by about 40 meV per Y atom), ferromagnetic fcc Ni and tetragonal In.", "Our list of phases has no other structure of this formula, so none was compared."], "values": {"formation_energy_eV_per_atom": -0.191, "energy_above_hull_meV_per_atom": 66, "cohesive_energy_eV_per_atom": 4.24, "band_gap_eV": 0.0, "states_at_fermi_level_per_eV_per_atom": 0.79, "unenhanced_sommerfeld_coefficient_mJ_per_K2_per_mol_of_atoms": 1.86, "density_g_per_cm3": 8.96, "volume_Å3_per_atom": 13.94, "magnetic_order": "none", "dimensions_of_bonding": 3, "is_polar": true, "nearest_neighbours_Å": {"Ni–Ni": 2.42, "Ni–In": 2.82, "Y–Ni": 2.88}, "neighbours": {"Y": "12 Ni (3 at 2.88, 6 at 2.89 and 3 at 2.94 Å) and 4 In at 3.04 Å", "Ni1": "6 Ni (3 at 2.43 and 3 at 2.44 Å) and 6 In at 2.86 Å [icosahedron]", "Ni2": "6 Ni (3 at 2.47 and 3 at 2.50 Å), 3 Y at 2.88 Å and 3 In at 2.89 Å [icosahedron]", "Ni3": "6 Ni (2 at 2.42, 1 at 2.44 and 3 at 2.47 Å), 5 In (1 at 2.82, 2 at 2.84 and 2 at 2.88 Å) and 1 Y at 2.94 Å [icosahedron]", "Ni4": "6 Ni (1 at 2.43, 4 at 2.45 and 1 at 2.50 Å), 4 In (1 at 2.82, 2 at 2.88 and 1 at 3.01 Å) and 2 Y at 2.89 Å [icosahedron]", "In1": "12 Ni (6 at 2.84, 3 at 2.89 and 3 at 3.01 Å), 1 In at 2.96 Å and 3 Y at 3.04 Å", "In2": "12 Ni (3 at 2.82, 3 at 2.86 and 6 at 2.88 Å) and 4 In (1 at 2.96 and 3 at 2.98 Å)", "In3": "12 Ni (3 at 2.82, 3 at 2.86 and 6 at 2.88 Å), 3 In at 2.98 Å and 1 Y at 3.04 Å"}, "lowest_mixture_of_other_formulas": [{"formula": "NiIn", "space_group": "P6/mmm", "share_of_atoms": 0.5, "formation_energy_eV_per_atom": -0.222, "structure_is_from": "the Materials Project"}, {"formula": "YNi5", "space_group": "P6/mmm", "share_of_atoms": 0.5, "formation_energy_eV_per_atom": -0.292, "structure_is_from": "the Materials Project"}], "energy_above_that_mixture_meV_per_atom": 66}, "structure": {"cell": {"a": 4.895, "c": 24.179}, "sites": [["Y", "3a", 0, 0, 0], ["Ni", "3a", 0, 0, 0.1882], ["Ni", "3a", 0, 0, 0.6886], ["Ni", "9b", 0.165, 0.835, 0.7728], ["Ni", "9b", 0.1668, 0.8332, 0.27], ["In", "3a", 0, 0, 0.3799], ["In", "3a", 0, 0, 0.5023], ["In", "3a", 0, 0, 0.8741]], "relaxed_in": "r²SCAN", "before_relaxation": {"source": "a calculated one from the Alexandria database", "space_group": "R3m", "cell": {"a": 4.953, "c": 24.429}, "sites": [["Y", "3a", 0, 0, 0], ["Ni", "3a", 0, 0, 0.1882], ["Ni", "3a", 0, 0, 0.6885], ["Ni", "9b", 0.1652, 0.8348, 0.7726], ["Ni", "9b", 0.1669, 0.8331, 0.2702], ["In", "3a", 0, 0, 0.3793], ["In", "3a", 0, 0, 0.502], ["In", "3a", 0, 0, 0.8744]]}}, "notes_on_the_results": {"notes": ["Weak moments appear on a coarse mesh of k-points, but the finest leaves only a net 0.17 μB in its cell of 12 atoms, which counts as a trace."]}, "run_times": {"relaxation_and_ground_state": ["The learned potential PET-OMat, first guess at the structure, which DFT may not use (12 atoms): 8 s on 4 vCPUs (AMD EPYC).", "r²SCAN single point, 8 runs (12 atoms): from 12 s (196 k-points, light settings) to 30 s (196 k-points, spin-polarised, light settings) on 4 vCPUs (AMD EPYC), summing to 2.9 min.", "r²SCAN single point, 24 runs (spin-polarised): from 15 s (12 atoms, 196 k-points, light settings) to 47 s (24 atoms, 256 k-points) on 16 vCPUs, summing to 11 min.", "r²SCAN relaxation (12 atoms, 256 k-points, spin-polarised, 5 steps): 21 s on 16 vCPUs (AMD EPYC).", "r²SCAN single point with band energies (12 atoms, 256 k-points, bands at 150 k-points): 17 s on 16 vCPUs (AMD EPYC).", "Together these used 3.2 vCPU-hours."]}}